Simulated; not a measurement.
{"formula": "CsPO2F2", "space_group": "Pnma", "property": "lattice thermal conductivity", "of": {"temperature_K": 600}, "method": {"name": "the phonons' Boltzmann equation with three-phonon, four-phonon and isotope scattering, and wave-like tunnelling between branches, on forces from r²SCAN", "program": "The DFT code, phono3py 4.13 and FourPhonon 1.3, with our own scripts for the force constants", "known_error": "In our tests near 300 K, some in PBEsol, crystals that were too anharmonic for this method or had imaginary modes came out at 0.3 to 4 times the measured value."}, "notes": ["An element's sites are numbered in the order in which the structure lists them.", "Wavevectors q are in the reciprocal axes of the conventional cell.", "The remaining notes are on the crystal's structure and ground state.", "The gap in r²SCAN is typically 20 to 30% too narrow, by our tests."], "caution": "Some of these results are doubtful; see the notes after them.", "values": {"conductivity_W_per_m_K": null}, "structure": {"cell": {"a": 8.315, "b": 6.882, "c": 8.019}, "sites": [["Cs", "4c", 0.1328, 0.25, 0.1432], ["P", "4c", 0.1197, 0.25, 0.6814], ["O", "8d", 0.1188, 0.0619, 0.7699], ["F", "4c", 0.2643, 0.25, 0.5535], ["F", "4c", 0.4811, 0.25, 0.9528]], "relaxed_in": "r²SCAN", "starting_structure": "a measured one from the Crystallography Open Database"}, "ground_state": {"method": "r²SCAN", "program": "dft", "energy_above_hull_meV_per_atom": 0, "magnetic_order": "none"}, "notes_on_the_results": {"notes": ["The conductivity isn't settled, since at 600 K the calculated widths of its phonons are on average 72.2% of their frequencies, counting none as over 100%, and we trust this perturbation theory only up to 8%. Without four-phonon scattering, whose calculated rates are unsure once they are so high, the mean width would be 11.0%. The fitted force constants give no imaginary phonon.", "The solution itself came to 2.34 W/(m K), as a mean over directions. That and the figures below may be far off, and count as no values. In our tests, crystals that were too anharmonic mostly came out at 0.4 to 0.9 times their measured conductivities, but CuI at 4 times. The force constants were fitted to the forces in 58 randomly displaced supercells, with Born charges found by perturbation theory with r²SCAN.", "By direction, the solution came to 1.50 W/(m K) along a, 3.33 along b and 2.18 along c.", "The heat capacity is 1.93 MJ/(m³ K). In displacements as large as classical thermal motion's, the cubic forces are 23% of the harmonic ones. The strongest bonds set that figure, which says little of a loosely held atom. Over all the modes, most of which carry little heat, the phonons' widths are on average 72.2% of their frequencies, and would be 11.0% without four-phonon scattering. Four-phonon collisions make 80% of the scattering of those that carry the heat.", "Half of the heat is carried by phonons below 19 cm⁻¹, and nine tenths below 492, in a spectrum that reaches 1359 and whose widest gap runs from 853 to 1135. Half is carried by free paths of over 0.39 nm, in modes that hold 0.39% of the heat capacity. Half is carried by phonons that are faster than 1.3 km/s, and half by those that live longer than 0.28 ps. These medians follow whichever modes still carry the heat, so more scattering can raise them. Those figures are of the mean over directions. In the worst one, half of the heat is carried by modes that hold 0.10% of the heat capacity, and the carriers' velocities have a median component that way of 1.2 km/s, and their lifetimes a median of 0.36 ps. In the best, those are 0.13%, 1.1 km/s and 0.32 ps.", "By frequency, in steps of 100 cm⁻¹ from zero, the shares of the heat are 78, 2, 0, 3, 9 and 3%, with 5% above 600. By branch, counted from the lowest at each wavevector, the first 6 carry 31, 22, 19, 1, 0 and 0%, and the other 66 together 26%.", "These are the 8 modes with the largest shares of the heat on this mesh of 245 wavevectors, each with its number of equivalent wavevectors, its frequency, speed and lifetime, and their joint share: branch 3 at q = (1/5, 0, 0), ×2, 19 cm⁻¹, 2.1 km/s, 1.8 ps, 14.2%; branch 1 at q = (0, 1/7, 0), ×2, 10 cm⁻¹, 1.4 km/s, 2.6 ps, 7.5%; branch 2 at q = (0, 0, 1/7), ×2, 8 cm⁻¹, 1.4 km/s, 1.9 ps, 3.9%; branch 1 at q = (1/5, 1/7, 0), ×4, 13 cm⁻¹, 1.2 km/s, 0.90 ps, 3.4%; branch 1 at q = (1/5, 0, 0), ×2, 10 cm⁻¹, 1.2 km/s, 1.2 ps, 3.0%; branch 2 at q = (0, 1/7, 1/7), ×4, 15 cm⁻¹, 1.6 km/s, 0.45 ps, 2.6%; branch 2 at q = (1/5, 1/7, 1/7), ×8, 18 cm⁻¹, 1.5 km/s, 0.22 ps, 2.2%; branch 1 at q = (1/5, 1/7, 1/7), ×8, 15 cm⁻¹, 1.2 km/s, 0.33 ps, 2.2%. The modes nearest Γ also stand for the longer waves that the mesh misses, so their shares, and those of the lowest frequencies, depend on the mesh. The four-phonon rates are sampled at random, so the lifetime and share of a mode that is scattered mostly that way can be far off.", "It would be 27% higher without four-phonon scattering, the same with one isotope of each element, and the same by relaxation times. Tunnelling between modes gives 100% of it, or 2.3 W/(m K), which is left out of the shares of the heat above. In grains of 100 nm, whose walls scatter every phonon, it is 2.34 W/(m K), or 100% as much. That includes 2.3 W/(m K) of tunnelling, which was calculated again with the walls' scattering added to the modes' widths. Of the heat in those grains, tunnelling aside, half is carried below 19 cm⁻¹ and nine tenths below 493, and the lowest three branches carry 72%. With tunnelling, the conductivity within such a grain is 1.50 W/(m K) along a, 3.33 along b and 2.18 along c. Tunnelling isn't calculated again for the mean values without four-phonon scattering and with one isotope of each element, but is held at 2.3 W/(m K).", "By the fitted force constants, the lowest optical mode at Γ is 36 cm⁻¹, with 88% of its kinetic energy on F (47% on F2 and 41% on F1); and the lowest mode of the waves that double the cell, at q = (0, 0, 1/2), is 22 cm⁻¹, moving the atoms mostly along a, with 52% of its kinetic energy on Cs, 28% on F (14% on F2 and 14% on F1) and 11% on P. Under 40 cm⁻¹ the fit can be off by tens of cm⁻¹, and can hide a weak instability. A mode can be low because its atoms are heavy, so these shares needn't show which atom is held most loosely.", "At 600 K its phonons are strongly damped. Heat then also shifts their frequencies, which is left out, and can change the value by a third or more. The widths and the four-phonon share may be too high, and the conductivity too low, since the crystal has stiff bonds, with phonons up to 1359 cm⁻¹, and where such bonds swing, as in a molecular ion, this method can overstate four-phonon scattering.", "A separate calculation of its harmonic spectrum, by frozen waves, found no imaginary mode at its own wavevectors."]}, "run_times": {"this_property": ["Drawing of randomly displaced supercells: 3 s on 4 vCPUs (AMD EPYC).", "r²SCAN single point, 62 runs: from 8 s (72 atoms, 4 k-points) to 37 s (120 atoms, 2×2×2 k-mesh) on 16 vCPUs (AMD EPYC), summing to 18 min.", "r²SCAN DFPT permittivity and Born charges with their ground state (24 atoms, 24 k-points, further k-points of its own for the field's response): 17 s on 16 vCPUs (AMD EPYC).", "phono3py and FourPhonon, phonon Boltzmann transport with three-phonon scattering and randomly sampled four-phonon processes, after a fit of force constants to given forces (24 atoms, 245 three-phonon q-points): 6.5 min on 16 vCPUs (Intel Xeon).", "Together these used 6.5 vCPU-hours."]}}